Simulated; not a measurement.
{"property": "energy of a planar fault", "host": "CoAl", "host_structure": "B2", "fault": "antiphase boundary on (1 1 2), with a shift of 1/2[1 1 -1]", "series": ["The antiphase boundary on (1 1 2), with a shift of 1/2[1 1 -1] in B2 crystals", "Planar faults in B2 CoAl"], "definition": "The energy is the excess over the perfect crystal, for each unit of the fault's area. As it relaxed, its two sides moved 0.5 Å sideways from the ideal structure's.", "method": "r²SCAN, with plane waves and PAW, in a periodic cell of 42 atoms with no vacuum, and one fault in its 24 Å. The learned potential PET-MAD relaxed 4 shaken starts, and 4 in cells doubled in the plane. r²SCAN relaxed the ideal structure, the potential's lowest and a shake of the best, with the atoms and the cell's third vector free. No atom was added or removed. The plane waves faded out smoothly about a cutoff of 510 eV, with Gaussian smearing of 0.2 eV, and energies are taken to zero width. It was relaxed on 10×9×2 (generalised) k-points, and its energy is on 20×17×4 (generalised). r²SCAN gives the perfect crystal a moment of up to 0.16 μB an atom, though it isn't a magnet, so every run was without spin. PBEsol, RPBE and LDA repeated it as single points on r²SCAN's structures, at 390, 390 and 390 eV. The structures were scaled by 1.000 for PBEsol, 1.018 for RPBE and 0.989 for LDA, which brings the pure host to that functional's own volume. There is no spin–orbit coupling, and no vibration or temperature. Neighbours are listed out to 2.98 Å, or to 1.22 times the nearest one's distance if that is more.", "known_errors": "This method missed its check against measurements. On 15 faults in eight ordered metals the median error was 41% (57 mJ/m²), 13 were too high, seven of them twofold or more, and only 52 of 75 pairs were in the right order. Cells half as long again moved 14 faults' energies by 1.2 mJ/m² (0.5%) on average, and at most by 9 (2.5%). A search with about three times the starts changed none of 19 boundaries drawn at random. A metal's expansion is an estimate, corrected by the finer mesh's stress and a guessed stiffness, and can differ by 0.05 Å from its relaxed structure's.", "fault_energy_mJ_per_m2": {"r2SCAN": 1530, "PBEsol": 1343, "RPBE": 1212, "LDA": 1415}, "agreement": "The methods agree on the sign. They span 318, or 23% of their mean size.", "at_the_fault_r2SCAN": {"energy_for_each_cell_of_the_plane_meV": 1864.4, "area_of_that_cell_ang2": 19.53, "on_the_coarser_mesh_mJ_per_m2": 1526, "expansion_along_the_normal_ang": 0.25, "nearest_inequivalent_atoms": [{"element": "Al", "height_ang": -4.12, "neighbours_ang": "1 Co at 2.434, 3 Co at 2.440, 3 Co at 2.450, 1 Co at 2.456, 1 Al at 2.816, 4 Al at 2.827, 1 Al at 2.834", "bader_charge_e": 2.11}, {"element": "Co", "height_ang": -2.98, "neighbours_ang": "4 Al at 2.440, 4 Al at 2.447, 3 Co at 2.826, 2 Co at 2.833, 1 Co at 2.856", "bader_charge_e": -2.12}, {"element": "Al", "height_ang": -2.96, "neighbours_ang": "2 Co at 2.435, 1 Co at 2.441, 1 Co at 2.449, 3 Co at 2.460, 1 Co at 2.473, 2 Al at 2.786, 1 Al at 2.793, 2 Al at 2.828, 1 Al at 2.834", "bader_charge_e": 2.1}, {"element": "Al", "height_ang": -1.85, "neighbours_ang": "1 Co at 2.404, 1 Co at 2.433, 2 Co at 2.447, 2 Co at 2.464, 1 Co at 2.487, 1 Al at 2.610, 2 Al at 2.786, 1 Al at 2.816, 2 Al at 2.861", "bader_charge_e": 1.96}, {"element": "Co", "height_ang": -1.83, "neighbours_ang": "1 Al at 2.404, 5 Al at 2.436, 1 Al at 2.487, 1 Co at 2.535, 3 Co at 2.828, 2 Co at 2.844", "bader_charge_e": -1.93}, {"element": "Al", "height_ang": -0.68, "neighbours_ang": "1 Co at 2.433, 2 Co at 2.438, 1 Co at 2.445, 1 Co at 2.458, 1 Al at 2.610, 2 Co at 2.676, 2 Al at 2.777, 1 Al at 2.793, 2 Al at 2.861", "bader_charge_e": 1.81}, {"element": "Co", "height_ang": -0.63, "neighbours_ang": "1 Al at 2.433, 1 Al at 2.458, 2 Al at 2.464, 1 Al at 2.473, 1 Co at 2.535, 2 Al at 2.676, 2 Co at 2.712, 2 Co at 2.844, 1 Co at 2.856", "bader_charge_e": -1.88}, {"element": "Co", "height_ang": 0.68, "neighbours_ang": "1 Al at 2.433, 1 Al at 2.458, 2 Al at 2.464, 1 Al at 2.473, 1 Co at 2.535, 2 Al at 2.676, 2 Co at 2.712, 2 Co at 2.844, 1 Co at 2.856", "bader_charge_e": -1.88}, {"element": "Co", "height_ang": 1.88, "neighbours_ang": "1 Al at 2.404, 5 Al at 2.436, 1 Al at 2.487, 1 Co at 2.535, 3 Co at 2.828, 2 Co at 2.844", "bader_charge_e": -1.93}, {"element": "Al", "height_ang": 1.9, "neighbours_ang": "1 Co at 2.404, 1 Co at 2.433, 2 Co at 2.447, 2 Co at 2.464, 1 Co at 2.487, 1 Al at 2.610, 2 Al at 2.786, 1 Al at 2.816, 2 Al at 2.861", "bader_charge_e": 1.96}]}, "starts_on_the_coarser_mesh_r2SCAN": [{"start": "the ideal structure", "atoms": 42, "energy_mJ_per_m2": 1526, "sideways_move_from_the_ideal_ang": 0.45, "ended": "as the one given"}, {"start": "the potential's lowest", "atoms": 42, "energy_mJ_per_m2": 1526, "sideways_move_from_the_ideal_ang": 0.45}, {"start": "a shake of the best", "atoms": 42, "energy_mJ_per_m2": 1526, "sideways_move_from_the_ideal_ang": 0.46}], "perfect_crystal_r2SCAN": {"space_group": "Pm-3m (221)", "unstrained_cell_to_which_the_indices_refer": {"a_ang": 2.823, "b_ang": 2.823, "c_ang": 2.823, "alpha": 90.0, "beta": 90.0, "gamma": 90.0}, "bulk_modulus_at_fixed_shape_and_sites_GPa": 198, "atoms": [{"element": "Co", "neighbours_ang": "8 Al at 2.445, 6 Co at 2.823", "bader_charge_e": -2.12}, {"element": "Al", "neighbours_ang": "8 Co at 2.445, 6 Al at 2.823", "bader_charge_e": 2.12}]}, "structure_r2SCAN": {"space_group": "C2/m (12)", "cell_ang": [[3.993, 0.0, 0.0], [0.0, 4.89, 0.0], [-1.996, -1.99, 24.451]], "atoms_ang": ["Co 1.996 3.022 0.447", "Al 1.996 0.577 0.448", "Co 0.000 1.392 1.600", "Al 0.000 3.837 1.601", "Co 1.996 -0.239 2.752", "Al 1.996 2.206 2.754", "Co 0.000 3.021 3.905", "Al 0.000 0.576 3.907", "Co 1.996 1.390 5.057", "Al 1.996 3.838 5.056", "Co 0.000 -0.239 6.211", "Al 0.000 2.205 6.214", "Co 1.996 3.026 7.343", "Al 1.996 0.577 7.375", "Co 0.000 1.393 8.514", "Al 0.000 -1.056 8.532", "Co 1.996 -0.245 9.665", "Al 1.996 2.241 9.646", "Co 0.000 3.014 10.866", "Al 0.000 0.557 10.812", "Co 1.996 -0.591 12.176", "Al 1.996 1.867 12.229", "Co 0.000 2.669 13.376", "Al 0.000 0.182 13.395", "Co 1.996 1.031 14.527", "Al 1.996 3.480 14.509", "Co 0.000 -0.603 15.698", "Al 0.000 1.846 15.667", "Co 1.996 2.662 16.831", "Al 1.996 0.219 16.828", "Co 0.000 1.033 17.985", "Al 0.000 -1.415 17.986", "Co 1.996 -0.598 19.136", "Al 1.996 1.847 19.135", "Co 0.000 2.662 20.290", "Al 0.000 0.218 20.288", "Co 1.996 1.032 21.442", "Al 1.996 -1.413 21.441", "Co 0.000 -0.599 22.594", "Al 0.000 1.847 22.594", "Co 1.996 2.662 23.746", "Al 1.996 0.217 23.746"]}, "run_times": ["r²SCAN relaxation of the perfect crystal, in the DFT code (2 atoms): 21 s on 8 vCPUs (AMD EPYC).", "a search of a boundary's structures on the learned potential PET-MAD (42 atoms): 33 s on 16 vCPUs (Intel Xeon).", "r²SCAN relaxation of a fault, with single points of it and of the perfect crystal, in the DFT code (42 atoms): 657 s on 16 vCPUs (AMD EPYC).", "PBEsol search for the perfect crystal's volume, in the DFT code (2 atoms): 4 s on 8 vCPUs (AMD EPYC).", "PBEsol single points on r²SCAN's structures, in the DFT code (42 atoms): 170 s on 16 vCPUs (AMD EPYC).", "RPBE search for the perfect crystal's volume, in the DFT code (2 atoms): 7 s on 8 vCPUs (AMD EPYC).", "RPBE single points on r²SCAN's structures, in the DFT code (42 atoms): 122 s on 16 vCPUs (AMD EPYC).", "LDA search for the perfect crystal's volume, in the DFT code (2 atoms): 5 s on 8 vCPUs (AMD EPYC).", "LDA single points on r²SCAN's structures, in the DFT code (42 atoms): 110 s on 16 vCPUs (AMD EPYC)."]}